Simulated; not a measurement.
{"formula": "CsYbCoS3", "space_group": "Cmcm", "property": "magnetic moments under pressure", "method": {"name": "r²SCAN+rVV10, from cells of slightly less and more volume with the shape and atoms relaxed, at 0 K", "program": "dft", "known_error": "In our tests of r²SCAN on three strongly magnetic metals, the net moment's fall with pressure was within 12% of the measured one in two of them, but three times too small in YFe₂, and in 29 crystals whose d ln m/d ln V was 1 or more, another meta-GGA found no magnetic order in half, and typically differed by a factor of two in the rest."}, "notes": ["The values leave out spin–orbit coupling.", "The remaining notes are on the crystal's structure and ground state.", "r²SCAN binds trivalent Yb too weakly, by about 0.6 eV for each Yb atom beyond its usual error, and divalent YbCl₂ by 0.4, in our tests against measurement. It also puts Yb's filled 4f levels too high, which narrows the gap of a compound of divalent Yb or closes it.", "r²SCAN+rVV10 can give a metal moments that are too large, or that the real one lacks, and can choose the wrong order."], "caution": "The crystal's structure or ground state is in some doubt; see the notes after the results.", "values": {"log_moment_slope_with_log_volume": 0.13, "hydrostatic_bulk_modulus_GPa": 31.9}, "structure": {"cell": {"a": 3.918, "b": 15.216, "c": 10.36}, "sites": [["Cs", "4c", 0, 0.263, 0.25], ["Yb", "4a", 0, 0, 0], ["Co", "4c", 0, 0.5372, 0.25], ["S", "4c", 0, 0.9527, 0.25], ["S", "8f", 0, 0.386, 0.5639]], "relaxed_in": "r²SCAN+rVV10", "starting_structure": "a calculated one from the Materials Project"}, "ground_state": {"method": "r²SCAN+rVV10", "program": "dft", "energy_above_hull_meV_per_atom": 0, "magnetic_order": "antiferromagnetic"}, "notes_on_the_results": {"notes": ["With 2% less and more volume (steps of 0.02 in ln V), and the shape and atoms relaxed, in the same magnetic order, the pressure changes by +0.67 and −0.61 GPa, which is a bulk modulus of 31.9 GPa. Each 1% of volume changes a by 0.26%, b by 0.49% and c by 0.25%.", "The integral of the spin density's size, which is 0.59 μB per atom, changes by −0.27% when squeezed and by +0.24% when stretched, so d ln m/d ln V is 0.13.", "The remaining notes are on the crystal's structure and ground state.", "With an open 4f shell on Yb, the crystal may really have a gap: in our tests r²SCAN left none in NaYbS₂, to which HSE06 gave 2.2 eV."]}, "run_times": {"this_property": ["r²SCAN+rVV10 relaxation in a fixed cell, 7 runs (24 atoms, 144 k-points, spin-polarised): from 11 min (2 steps) to 23 min (5 steps) on 16 vCPUs (AMD EPYC), summing to 1.9 h."]}}